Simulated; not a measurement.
{"formula": "Co5MnSe8", "space_group": "F-43m", "property": "band gap and magnetic moments under pressure", "method": {"name": "r²SCAN, from cells of slightly less and more volume with the shape and atoms relaxed, at 0 K", "program": "dft", "known_error": "In our tests of r²SCAN on nine mostly stiff crystals without moments, the gap's dE/d ln V was on average 1.0 eV from the measured one and its dE/dP 7 meV per GPa, though a soft crystal's error per GPa can be many times that, and those tests say nothing of a magnet's slopes."}, "notes": ["The remaining notes are on the crystal's structure and ground state.", "r²SCAN's large moments can open a gap in a chalcogenide or pnictide of Fe, Co or Ni that is really a metal, as FeSe is, though a real gap may also be over twice as wide.", "r²SCAN can choose the wrong magnetic order, or give one to a crystal that really has none."], "caution": "Some of these results are doubtful; see the notes after them.", "values": {"gap_slope_with_pressure_meV_per_GPa": -18.6, "gap_slope_with_log_volume_eV": 1.64, "least_direct_gap_slope_with_log_volume_eV": 0.96, "log_moment_slope_with_log_volume": 0.55, "hydrostatic_bulk_modulus_GPa": 88.3}, "structure": {"cell": {"a": 10.084}, "sites": [["Co", "4a", 0, 0, 0], ["Co", "16e", 0.6252, 0.6252, 0.6252], ["Mn", "4c", 0.25, 0.25, 0.25], ["Se", "16e", 0.3896, 0.3896, 0.3896], ["Se", "16e", 0.8626, 0.8626, 0.8626]], "relaxed_in": "r²SCAN", "starting_structure": "a calculated one from the Alexandria database"}, "ground_state": {"method": "r²SCAN", "program": "dft", "energy_above_hull_meV_per_atom": 18, "band_gap_eV": 0.35, "magnetic_order": "ferrimagnetic"}, "notes_on_the_results": {"notes": ["With 1% less and more volume (steps of 0.01 in ln V), and the shape and atoms relaxed, in the same magnetic order, the pressure changes by +0.90 and −0.86 GPa, which is a bulk modulus of 88.3 GPa.", "The r²SCAN gap changes by −17 meV when squeezed and by +16 meV when stretched, so dE/d ln V is 1.64 eV and dE/dP is −18.6 meV per GPa.", "The least direct gap changes by −9 meV when squeezed and by +10 meV when stretched, so its dE/d ln V is 0.96 eV and its dE/dP is −10.9 meV per GPa.", "The integral of the spin density's size, which is 0.54 μB per atom, changes by −0.57% when squeezed and by +0.54% when stretched, so d ln m/d ln V is 0.55. The net moment doesn't change.", "A slope of under 1 eV in the volume is within the method's error, so even its sign is unsure."]}, "run_times": {"this_property": ["r²SCAN relaxation in a fixed cell, 3 runs (14 atoms, 6×6×6 k-mesh, spin-polarised): from 22 s to 25 s (both of those: 3 steps) on 16 vCPUs (AMD EPYC), summing to 70 s.", "r²SCAN single point with band energies, 3 runs (14 atoms, 6×6×6 k-mesh, bands at 9 k-points, spin-polarised): 39 to 41 s each on 4 vCPUs (AMD EPYC), summing to 2.0 min.", "Together these used 27 vCPU-minutes."]}}